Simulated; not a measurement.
{"formula": "CuNiO2", "space_group": "C2/m", "property": "surface energy and band edges", "of": {"face": "(1 1 -2)", "termination": "O, with CuNi at 0.08 Å beneath it as cut"}, "method": {"name": "r²SCAN+U (U = 2.4 eV on Ni) on a slab, with HSE06 for the band edges that are marked so", "program": "dft", "known_error": "Magnets with a gap are untested, and on ten faces of other crystals ionisation energies were on average 0.8 eV too low in r²SCAN and 0.4 eV off in HSE06, and up to 1.7 and 1.1 too low. No slab in those tests had a U."}, "notes": ["The slab was started in the crystal's magnetic order, and no other was tried at the face.", "The band edges are the crystal's own, and leave out the face's states in the gap.", "The moments are sizes, for each element's outermost atoms, however deep those lie. Each is within a sphere whose radius is about 0.4 of its atom's shortest bond, so a change in that bond at the face changes the value by that alone.", "The cut breaks 10.3 Cu–O (1.96 Å) and 10.3 Ni–O (2.09 Å) bonds per nm², for the two new faces together.", "With a U, the d or f electrons at a face may have several states, and no other was sought.", "The slab is bare and stoichiometric. A learned potential (PET-OMat) chose its cut and starting positions, from which r²SCAN+U relaxed it, with its middle held. A reconstruction may have been missed.", "The remaining notes are on the crystal's structure and ground state.", "r²SCAN binds monovalent Cu in oxides too weakly against divalent Cu and the metal, by about 0.1 eV for each Cu atom in our test against measurement. So it makes Cu₂O unstable against CuO and Cu, though the real one is stable.", "r²SCAN+U can choose the wrong magnetic order, or give one to a crystal that really has none."], "caution": "The crystal's structure or ground state is in some doubt; see the notes after the results.", "values": {"surface_energy_J_per_m2": 1.23, "ionisation_energy_eV": 4.97, "electron_affinity_eV": 3.82, "ionisation_energy_hse06_eV": 5.56, "electron_affinity_hse06_eV": 2.54, "gap_at_face_eV": 0.62, "empty_surface_states_below_conduction_bottom_eV": 0.53, "tensile_surface_stress_averaged_over_directions_N_per_m": 3.5, "outer_atoms_move_out_from_slab_middle_A": {"O": -0.02}, "moment_within_spheres_of_topmost_atoms_μB": {"Cu": 0.52, "Ni": 1.64}, "their_moment_within_spheres_in_the_crystal_μB": {"Cu": 0.6, "Ni": 1.64}}, "structure": {"cell": {"a": 5.47, "b": 2.825, "c": 5.603, "beta": 117.26}, "sites": [["Cu", "2a", 0, 0, 0], ["Ni", "2c", 0, 0, 0.5], ["O", "4i", 0.4201, 0, 0.7312]], "relaxed_in": "r²SCAN+U (U = 2.4 eV on Ni)", "starting_structure": "a calculated one from the Materials Project", "slab": {"atoms": 72, "thickness_A": 17.9, "surface_cell": {"a": 6.16, "b": 6.42, "gamma": 78.5}}}, "ground_state": {"method": "r²SCAN+U", "program": "dft", "energy_above_hull_meV_per_atom": 31, "magnetic_order": "antiferromagnetic"}, "notes_on_the_results": {"notes": ["The remaining notes are on the crystal's structure and ground state.", "A non-collinear magnetic order, of which none was calculated, is likely to be lower.", "The crystal has moments on Cu, which has no U, and in our tests on such compounds the gap in r²SCAN+U was typically a third of HSE06's."]}, "run_times": {"this_property": ["The learned potential PET-OMat, first guess at the structure, which DFT may not use (8 atoms): 13 s on 4 vCPUs (AMD EPYC).", "The learned potential PET-OMat, screening and relaxations of candidate slabs, 3 runs (at most 96 atoms): from 40 s (1 face) to 3.7 min (14 faces) on 16 vCPUs, summing to 5.3 min.", "r²SCAN+U relaxation in a fixed cell, 6 runs (spin-polarised, cell with vacuum): from 27 s (40 atoms, 18 k-points, 3 steps) to 1.9 min (64 atoms, 16 k-points, 3 steps) on 16 vCPUs, summing to 6.0 min.", "r²SCAN+U single point, 8 runs (spin-polarised, cell with vacuum): from 10 s (40 atoms, 9 k-points) to 3.1 min (72 atoms, 25 k-points) on 16 vCPUs, summing to 11 min.", "r²SCAN+U single point, 4 runs (spin-polarised): from 19 s (8 atoms, 160 k-points) to 56 s (24 atoms, 15 k-points, cell with vacuum) on 4 vCPUs (Intel Xeon), summing to 2.9 min.", "r²SCAN+U single point with band energies, 3 runs (spin-polarised, cell with vacuum): from 2.6 min (40 atoms, 32 k-points, bands at 43 k-points) to 6.0 min (72 atoms, 25 k-points, bands at 20 k-points) on 16 vCPUs (Intel Xeon), summing to 11 min.", "r²SCAN+U single point with band energies (8 atoms, 96 k-points, bands at 1 k-point, spin-polarised): 14 s on 4 vCPUs (Intel Xeon).", "HSE06 single point with band energies (8 atoms, 96 k-points, bands at 4 k-points, spin-polarised): 10 s on 16 vCPUs (AMD EPYC).", "HSE06 single point, 3 runs (spin-polarised, cell with vacuum): from 2.5 min (40 atoms, 9 k-points) to 4.7 min (48 atoms, 9 k-points) on 16 vCPUs, summing to 11 min.", "Together these used 12 vCPU-hours.", "These runs were for 3 cuts of its faces together."]}}